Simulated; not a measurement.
{"material": "Mo(110) on Co-ended CoSi(111) (FeSi structure)", "family": "metal films on silicides and a germanide", "design": {"metal": "Mo(110)", "substrate": "CoSi(111):Co"}, "interface": "Mo(110) on Co-ended CoSi(111) (FeSi structure)", "metal_structure": "bcc", "model": "A clean film on a clean face, at 0 K. It is strained to a common cell with at least six of its atoms to a layer, and never to a smaller one or a multiple of that, even where the two lattices match, so it usually meets the face at many different sites. The work of adhesion is the work to part them, or twice the metal's surface energy if that is less. The contact angle follows from it by the Young–Dupré equation.", "method": "r²SCAN+rVV10 with PAW at 450 eV, in the DFT code. The learned potential PET-MAD searched for the face's reconstruction and the film's placing, and DFT relaxed the lowest that it found, with the ceramic's lower half held and the film's outer layers rigid. There is no dipole correction. Each material's crystal and surface energy, and an insulator's band edges, were calculated once beforehand, and aren't among this design's timed runs.", "check_against_measurements": {"summary": "No measurement of wetting was found for these crystals, so the values are unchecked. On insulating oxides and halides, the same method's changes were 0.73 J/m² off, against 0.84 for predicting none.", "properties": {}}, "warnings": ["This face's ending names its highest atoms, or an ionic crystal's highest cation, which needn't make up its whole outer plane."], "work_of_adhesion_J_per_m2": 4.48, "work_to_part_J_per_m2": 4.48, "work_to_part_before_sides_relax_J_per_m2": 4.91, "work_to_part_by_PET_MAD_J_per_m2": 3.77, "contact_angle_degrees": 71, "metal_surface_energy_J_per_m2": 3.37, "ceramic_surface_energy_mean_of_both_faces_J_per_m2": 2.83, "first_layer_above_highest_ceramic_atom_angstrom": 1.72, "first_layer_to_nearest_ceramic_atom": {"Mo–Co": {"least_angstrom": 2.34, "mean_angstrom": 2.78}, "Mo–Si": {"least_angstrom": 2.43, "mean_angstrom": 2.59}}, "in_the_top_angstrom_of_a_cell_of_the_bare_face": "1 Co and 3 Si", "area_angstrom2": 99.5, "film_principal_strains": [0.0654, -0.0454], "angle_as_laid_between_film_shortest_in_plane_bond_and_face_shortest_repeat_degrees": 0.0, "k_mesh": [4, 2, 1], "crystals": ["CoSi is indexed in P213, with a = 4.376 Å, as DFT relaxed it. It started from the Crystallography Open Database's entry 1010036, which PET-MAD relaxed first."], "structure_relaxed_by_PET_MAD": {"cell_angstrom": [[6.188, 0.0, 0.0], [3.094, 16.077, 0.0], [0.0, 0.0, 28.983]], "elements": ["Co", "Co", "Co", "Si", "Si", "Si", "Si", "Si", "Si", "Si", "Si", "Si", "Co", "Co", "Co", "Co", "Co", "Co", "Co", "Co", "Co", "Si", "Si", "Si", "Co", "Co", "Co", "Si", "Si", "Si", "Si", "Si", "Si", "Si", "Si", "Si", "Co", "Co", "Co", "Co", "Co", "Co", "Co", "Co", "Co", "Si", "Si", "Si", "Co", "Co", "Co", "Si", "Si", "Si", "Si", "Si", "Si", "Si", "Si", "Si", "Co", "Co", "Co", "Co", "Co", "Co", "Co", "Co", "Co", "Si", "Si", "Si", "Co", "Co", "Co", "Si", "Si", "Si", "Si", "Si", "Si", "Si", "Si", "Si", "Co", "Co", "Co", "Co", "Co", "Co", "Co", "Co", "Co", "Si", "Si", "Si", "Mo", "Mo", "Mo", "Mo", "Mo", "Mo", "Mo", "Mo", "Mo", "Mo", "Mo", "Mo", "Mo", "Mo", "Mo", "Mo", "Mo", "Mo", "Mo", "Mo", "Mo", "Mo", "Mo", "Mo", "Mo", "Mo", "Mo", "Mo", "Mo", "Mo", "Mo", "Mo", "Mo", "Mo", "Mo", "Mo", "Mo", "Mo", "Mo", "Mo", "Mo", "Mo", "Mo", "Mo", "Mo", "Mo", "Mo", "Mo", "Mo", "Mo", "Mo", "Mo", "Mo", "Mo", "Mo", "Mo"], "positions_angstrom": [[3.092, 12.523, 15.112], [2.904, 1.826, 15.118], [6.209, 7.131, 15.069], [6.834, 15.756, 14.727], [6.945, 5.062, 14.678], [3.657, 10.358, 14.735], [7.178, 12.922, 14.474], [0.832, 2.501, 14.638], [4.06, 7.727, 14.682], [4.737, 14.092, 14.787], [4.548, 3.365, 14.719], [7.813, 8.729, 14.801], [8.619, 14.681, 13.865], [2.466, 3.951, 13.764], [5.556, 9.346, 13.924], [5.26, 11.965, 13.858], [5.239, 1.274, 13.924], [2.223, 6.639, 13.834], [7.765, 10.817, 13.809], [1.506, 0.111, 13.947], [4.665, 5.472, 13.964], [3.106, 12.508, 12.947], [3.077, 1.776, 12.965], [6.208, 7.156, 12.943], [6.188, 14.28, 12.785], [6.178, 3.586, 12.768], [3.115, 8.931, 12.783], [6.759, 12.15, 12.084], [0.558, 1.434, 12.158], [3.692, 6.803, 12.131], [4.053, 14.856, 12.15], [4.068, 4.139, 12.112], [7.162, 9.475, 12.11], [7.722, 15.854, 12.121], [1.546, 5.145, 12.08], [4.648, 10.492, 12.128], [2.441, 11.083, 11.295], [2.417, 0.371, 11.322], [5.525, 5.731, 11.313], [8.385, 13.792, 11.304], [2.194, 3.062, 11.293], [5.297, 8.429, 11.311], [4.653, 12.642, 11.3], [4.646, 1.91, 11.313], [1.569, 7.288, 11.293], [6.185, 14.298, 10.486], [6.188, 3.566, 10.479], [3.101, 8.933, 10.483], [0.0, 0.0, 10.261], [3.094, 5.359, 10.261], [6.188, 10.718, 10.261], [3.678, 13.972, 9.543], [3.678, 3.254, 9.543], [6.772, 8.613, 9.543], [4.073, 11.265, 9.544], [4.073, 0.547, 9.544], [7.167, 5.906, 9.544], [7.72, 12.276, 9.543], [1.531, 1.558, 9.543], [4.626, 6.917, 9.543], [5.518, 12.905, 8.772], [5.518, 2.187, 8.772], [2.424, 7.546, 8.772], [5.324, 15.564, 8.772], [5.324, 4.846, 8.772], [2.23, 10.205, 8.772], [7.724, 14.403, 8.772], [1.536, 3.684, 8.772], [4.63, 9.044, 8.772], [3.095, 16.077, 8.02], [3.095, 5.359, 8.02], [6.189, 10.718, 8.02], [3.094, 12.504, 7.8], [3.094, 1.786, 7.8], [6.189, 7.145, 7.8], [6.739, 15.745, 6.868], [6.739, 5.026, 6.868], [3.645, 10.386, 6.868], [7.172, 13.087, 6.869], [0.984, 2.369, 6.869], [4.078, 7.728, 6.869], [4.654, 14.041, 6.868], [4.654, 3.323, 6.868], [7.748, 8.682, 6.868], [8.675, 14.681, 6.369], [2.487, 3.963, 6.369], [5.581, 9.322, 6.369], [5.283, 11.942, 6.369], [5.283, 1.224, 6.369], [2.189, 6.583, 6.369], [7.701, 10.891, 6.368], [1.513, 0.172, 6.368], [4.607, 5.532, 6.368], [3.095, 12.504, 5.5], [3.095, 1.786, 5.5], [6.189, 7.145, 5.5], [11.206, 27.128, 16.761], [13.122, 29.576, 17.107], [10.876, 22.637, 16.836], [12.551, 24.887, 16.92], [14.363, 27.256, 16.739], [10.016, 29.585, 16.829], [8.712, 15.761, 16.671], [10.471, 17.993, 17.004], [12.116, 20.341, 16.6], [13.902, 22.618, 16.907], [9.424, 24.98, 16.902], [11.722, 15.726, 16.853], [13.651, 17.974, 16.944], [9.026, 20.258, 16.815], [9.74, 27.235, 19.01], [11.516, 29.523, 19.055], [9.301, 22.61, 18.997], [11.04, 24.918, 19.042], [12.825, 27.211, 18.997], [14.642, 29.513, 19.091], [7.137, 15.739, 19.022], [8.891, 18.021, 19.086], [10.653, 20.346, 18.993], [12.391, 22.597, 19.04], [14.158, 24.944, 19.043], [10.209, 15.748, 19.077], [12.003, 18.053, 19.039], [13.72, 20.317, 19.017], [11.3, 27.22, 21.261], [13.068, 29.517, 21.261], [10.858, 22.627, 21.261], [12.626, 24.923, 21.261], [14.394, 27.22, 21.261], [9.974, 29.517, 21.261], [8.648, 15.736, 21.261], [10.416, 18.033, 21.261], [12.184, 20.33, 21.261], [13.952, 22.627, 21.261], [9.532, 24.923, 21.261], [11.742, 15.736, 21.261], [13.51, 18.033, 21.261], [9.09, 20.33, 21.261], [9.753, 27.22, 23.483], [11.521, 29.517, 23.483], [9.311, 22.627, 23.483], [11.079, 24.923, 23.483], [12.847, 27.22, 23.483], [14.615, 29.517, 23.483], [7.101, 15.736, 23.483], [8.869, 18.033, 23.483], [10.637, 20.33, 23.483], [12.405, 22.627, 23.483], [14.173, 24.923, 23.483], [10.195, 15.736, 23.483], [11.963, 18.033, 23.483], [13.731, 20.33, 23.483]]}, "structure_relaxed_by_DFT": {"cell_angstrom": [[6.188, 0.0, 0.0], [3.094, 16.077, 0.0], [0.0, 0.0, 28.983]], "elements": ["Co", "Co", "Co", "Si", "Si", "Si", "Si", "Si", "Si", "Si", "Si", "Si", "Co", "Co", "Co", "Co", "Co", "Co", "Co", "Co", "Co", "Si", "Si", "Si", "Co", "Co", "Co", "Si", "Si", "Si", "Si", "Si", "Si", "Si", "Si", "Si", "Co", "Co", "Co", "Co", "Co", "Co", "Co", "Co", "Co", "Si", "Si", "Si", "Co", "Co", "Co", "Si", "Si", "Si", "Si", "Si", "Si", "Si", "Si", "Si", "Co", "Co", "Co", "Co", "Co", "Co", "Co", "Co", "Co", "Si", "Si", "Si", "Co", "Co", "Co", "Si", "Si", "Si", "Si", "Si", "Si", "Si", "Si", "Si", "Co", "Co", "Co", "Co", "Co", "Co", "Co", "Co", "Co", "Si", "Si", "Si", "Mo", "Mo", "Mo", "Mo", "Mo", "Mo", "Mo", "Mo", "Mo", "Mo", "Mo", "Mo", "Mo", "Mo", "Mo", "Mo", "Mo", "Mo", "Mo", "Mo", "Mo", "Mo", "Mo", "Mo", "Mo", "Mo", "Mo", "Mo", "Mo", "Mo", "Mo", "Mo", "Mo", "Mo", "Mo", "Mo", "Mo", "Mo", "Mo", "Mo", "Mo", "Mo", "Mo", "Mo", "Mo", "Mo", "Mo", "Mo", "Mo", "Mo", "Mo", "Mo", "Mo", "Mo", "Mo", "Mo"], "positions_angstrom": [[3.105, 12.505, 15.068], [2.89, 1.828, 15.094], [6.189, 7.137, 15.053], [6.829, 15.757, 14.728], [6.948, 5.067, 14.661], [3.652, 10.342, 14.716], [7.154, 12.879, 14.506], [0.826, 2.498, 14.599], [4.044, 7.725, 14.642], [4.716, 14.107, 14.732], [4.551, 3.362, 14.681], [7.803, 8.725, 14.776], [8.613, 14.68, 13.872], [2.468, 3.946, 13.765], [5.566, 9.349, 13.934], [5.239, 11.946, 13.83], [5.226, 1.254, 13.938], [2.201, 6.629, 13.833], [7.76, 10.815, 13.798], [1.475, 0.142, 13.943], [4.66, 5.479, 13.963], [3.087, 12.497, 12.916], [3.08, 1.768, 12.947], [6.205, 7.152, 12.927], [6.183, 14.273, 12.816], [6.18, 3.593, 12.774], [3.115, 8.924, 12.798], [6.756, 12.151, 12.076], [0.55, 1.43, 12.146], [3.68, 6.791, 12.122], [4.05, 14.858, 12.144], [4.067, 4.141, 12.104], [7.159, 9.477, 12.094], [7.72, 15.849, 12.119], [1.549, 5.146, 12.068], [4.648, 10.486, 12.113], [2.442, 11.072, 11.277], [2.422, 0.363, 11.313], [5.53, 5.726, 11.305], [8.372, 13.791, 11.297], [2.185, 3.06, 11.289], [5.285, 8.422, 11.305], [4.653, 12.654, 11.288], [4.647, 1.918, 11.304], [1.568, 7.3, 11.284], [6.181, 14.298, 10.499], [6.186, 3.562, 10.486], [3.099, 8.929, 10.491], [0.0, 0.0, 10.261], [3.094, 5.359, 10.261], [6.188, 10.718, 10.261], [3.678, 13.972, 9.543], [3.678, 3.254, 9.543], [6.772, 8.613, 9.543], [4.073, 11.265, 9.544], [4.073, 0.547, 9.544], [7.167, 5.906, 9.544], [7.72, 12.276, 9.543], [1.531, 1.558, 9.543], [4.626, 6.917, 9.543], [5.518, 12.905, 8.772], [5.518, 2.187, 8.772], [2.424, 7.546, 8.772], [5.324, 15.564, 8.772], [5.324, 4.846, 8.772], [2.23, 10.205, 8.772], [7.724, 14.403, 8.772], [1.536, 3.684, 8.772], [4.63, 9.044, 8.772], [3.095, 16.077, 8.02], [3.095, 5.359, 8.02], [6.189, 10.718, 8.02], [3.094, 12.504, 7.8], [3.094, 1.786, 7.8], [6.189, 7.145, 7.8], [6.739, 15.745, 6.868], [6.739, 5.026, 6.868], [3.645, 10.386, 6.868], [7.172, 13.087, 6.869], [0.984, 2.369, 6.869], [4.078, 7.728, 6.869], [4.654, 14.041, 6.868], [4.654, 3.323, 6.868], [7.748, 8.682, 6.868], [8.675, 14.681, 6.369], [2.487, 3.963, 6.369], [5.581, 9.322, 6.369], [5.283, 11.942, 6.369], [5.283, 1.224, 6.369], [2.189, 6.583, 6.369], [7.701, 10.891, 6.368], [1.513, 0.172, 6.368], [4.607, 5.532, 6.368], [3.095, 12.504, 5.5], [3.095, 1.786, 5.5], [6.189, 7.145, 5.5], [11.22, 27.179, 16.757], [13.155, 29.577, 17.037], [10.895, 22.649, 16.805], [12.578, 24.889, 16.869], [14.419, 27.275, 16.679], [10.065, 29.614, 16.836], [8.723, 15.767, 16.668], [10.461, 17.999, 16.957], [12.149, 20.37, 16.575], [13.909, 22.617, 16.859], [9.467, 24.986, 16.884], [11.719, 15.727, 16.825], [13.653, 18.008, 16.899], [9.043, 20.258, 16.783], [9.752, 27.238, 19.002], [11.534, 29.518, 19.025], [9.304, 22.611, 18.977], [11.059, 24.928, 19.028], [12.842, 27.219, 18.976], [14.646, 29.537, 19.063], [7.134, 15.762, 19.005], [8.885, 18.05, 19.065], [10.659, 20.36, 18.966], [12.394, 22.613, 19.024], [14.175, 24.952, 19.018], [10.205, 15.765, 19.054], [11.999, 18.055, 18.995], [13.719, 20.333, 19.007], [11.305, 27.231, 21.212], [13.073, 29.528, 21.212], [10.863, 22.637, 21.212], [12.631, 24.934, 21.212], [14.399, 27.231, 21.212], [9.979, 29.528, 21.212], [8.653, 15.747, 21.212], [10.421, 18.044, 21.212], [12.189, 20.341, 21.212], [13.957, 22.637, 21.212], [9.537, 24.934, 21.212], [11.747, 15.747, 21.212], [13.515, 18.044, 21.212], [9.095, 20.341, 21.212], [9.758, 27.231, 23.435], [11.526, 29.528, 23.435], [9.316, 22.637, 23.435], [11.084, 24.934, 23.435], [12.852, 27.231, 23.435], [14.62, 29.528, 23.435], [7.106, 15.747, 23.435], [8.874, 18.044, 23.435], [10.642, 20.341, 23.435], [12.41, 22.637, 23.435], [14.178, 24.934, 23.435], [10.2, 15.747, 23.435], [11.968, 18.044, 23.435], [13.736, 20.341, 23.435]]}, "run_times": ["search of a film's placings with PET-MAD (152 atoms): 96 s on 16 vCPUs (AMD EPYC).", "r²SCAN+rVV10 relaxation of a slab, 5 runs (56 to 152 atoms): 58 to 449 s each on 16 vCPUs (AMD EPYC)."]}